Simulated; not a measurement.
{"formula": "Ag4ZnF7", "space_group": "C2/m", "property": "magnetic moments under pressure", "method": {"name": "r²SCAN, from cells of slightly less and more volume with the shape and atoms relaxed, at 0 K", "program": "dft", "known_error": "In our tests of r²SCAN on three strongly magnetic metals, the net moment's fall with pressure was within 12% of the measured one in two of them, but three times too small in YFe₂, and in 29 crystals whose d ln m/d ln V was 1 or more, another meta-GGA found no magnetic order in half, and typically differed by a factor of two in the rest."}, "notes": ["The remaining notes are on the crystal's structure and ground state.", "Without a U, r²SCAN can turn an insulating oxide or halide with moments into a metal.", "r²SCAN can give a metal moments that are too large, or that the real one lacks, and can choose the wrong order."], "caution": "Some of these results are doubtful; see the notes after them.", "structure": {"cell": {"a": 16.028, "b": 3.807, "c": 5.441, "beta": 105.18}, "sites": [["Ag", "4i", 0.3088, 0, 0.8334], ["Ag", "4i", 0.4113, 0, 0.3988], ["Zn", "2a", 0, 0, 0], ["F", "2b", 0, 0.5, 0], ["F", "4i", 0.0701, 0, 0.3663], ["F", "4i", 0.1183, 0, -0.0924], ["F", "4i", 0.2636, 0, 0.3033]], "relaxed_in": "r²SCAN", "starting_structure": "a calculated one from the Alexandria database"}, "values": {"log_moment_slope_with_log_volume": 0.03, "hydrostatic_bulk_modulus_GPa": 46.3}, "ground_state": {"method": "r²SCAN", "program": "dft", "energy_above_hull_meV_per_atom": 47, "magnetic_order": "ferromagnetic", "kind_of_order_is_decided_in_this_method": false}, "notes_on_the_results": {"notes": ["With 2% less and more volume (steps of 0.02 in ln V), and the shape and atoms relaxed, in the same magnetic order, the pressure changes by +1.00 and −0.85 GPa, which is a bulk modulus of 46.3 GPa. Each 1% of volume changes a by 1.06%, b by −0.05% and c by 0.34%, and the angles too.", "The integral of the spin density's size, which is 0.09 μB per atom, changes by −0.11% when squeezed and by +0.02% when stretched, so d ln m/d ln V is 0.03. The net moment changes by 0.000 and −0.001 μB per formula unit.", "Its elastic constants didn't settle whether the structure is mechanically stable, and these results are for it with its symmetry kept.", "The remaining notes are on the crystal's structure and ground state.", "The crystal's relaxation moved far from the starting structure.", "The magnetic order is undecided, since the lowest states are too close to rank with confidence.", "The ground state's Fermi level lies about 0.3 eV below a gap of about 1.1 eV, with 1 hole between them for every 12 atoms."]}, "run_times": {"this_property": ["r²SCAN relaxation in a fixed cell, 9 runs (12 atoms, 630 k-points, spin-polarised): from 31 s (2 steps) to 75 s (5 steps) on 16 vCPUs (AMD EPYC), summing to 7.5 min."]}}